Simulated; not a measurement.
{"formula": "Ba7Pt3", "space_group": "P6_3mc", "property": "relaxed structure and formation energy", "method": {"name": "r²SCAN", "program": "our DFT code", "known_error": "On alloys and other crystals with few anions or none in our tests, it missed measured formation enthalpies by 0.05 eV per atom and volumes by 1.5% on average. Its competing phases and elements may have used any of our builds. Put on one zero, their energies agreed within 0.13 meV per atom in nine of ten, but about one magnetic run in fifty ended in another state."}, "notes": ["A learned potential took the relaxation's first steps, and DFT finished it. No distortion of lower symmetry was looked for, except any that an order of spins or orbitals brings, so the crystal may be unstable against one.", "The values with spin–orbit coupling rest on a further run, with no atom moved and the spins started along c. All the others leave it out. In our tests on six compounds, our DFT code and VASP differed by 0.01 eV per atom on average in the coupling's effect on the formation energy.", "The hull is built from a list of measured and predicted phases of these elements, in the same method. Most of those were relaxed by a learned potential and then loosely by DFT, which in a few left the potential's cell as it was.", "In our tests the cohesive energies of 22 transition metals missed by 0.4 eV per atom on average, and a compound carries its elements' errors in proportion.", "The states at the Fermi level are averaged over about 0.1 eV.", "A label such as Ba1 counts that element's sites, in the structure's order.", "The formation energy is relative to bcc Ba and fcc Pt."], "caution": "Some of these results are doubtful; see the notes after them.", "values": {"formation_energy_eV_per_atom": -0.601, "energy_above_hull_meV_per_atom": 64, "cohesive_energy_eV_per_atom": 3.73, "band_gap_eV": 0.0, "states_at_fermi_level_per_eV_per_atom": 0.65, "unenhanced_sommerfeld_coefficient_mJ_per_K2_per_mol_of_atoms": 1.52, "density_g_per_cm3": 6.38, "volume_Å3_per_atom": 40.28, "magnetic_order": "ferromagnetic", "kind_of_order_is_decided_in_this_method": false, "net_moment_μB_per_formula_unit": 0.41, "formation_energy_with_spin_orbit_eV_per_atom": -0.564, "band_gap_with_spin_orbit_eV": 0.0, "states_at_fermi_level_with_spin_orbit_per_eV_per_atom": 0.67, "dimensions_of_bonding": 3, "is_polar": true, "nearest_neighbours_Å": {"Ba–Pt": 3.11}, "neighbours": {"Ba1": "3 Pt at 3.11 Å and 6 Ba (3 at 4.04 and 3 at 4.06 Å)", "Ba2": "3 Pt (1 at 3.29 and 2 at 3.30 Å) and 4 Ba (2 at 4.15 and 2 at 4.20 Å)", "Ba3": "4 Pt (2 at 3.22 and 2 at 4.02 Å, the nearest two 97° apart) and 8 Ba at 4.04 to 4.23 Å", "Pt": "8 Ba (6 at 3.11 to 3.30 and 2 at 4.02 Å)"}, "lowest_mixture_of_other_formulas": [{"formula": "Ba2Pt", "space_group": "R-3m", "share_of_atoms": 0.6, "formation_energy_eV_per_atom": -0.723, "structure_is_from": "Alexandria"}, {"formula": "Ba3Pt", "space_group": "R-3", "share_of_atoms": 0.4, "formation_energy_eV_per_atom": -0.579, "structure_is_from": "our own calculations"}], "energy_above_that_mixture_meV_per_atom": 64}, "structure": {"cell": {"a": 11.172, "c": 7.453}, "sites": [["Ba", "2b", "1/3", "2/3", 0], ["Ba", "6c", 0.1239, 0.8761, 0.221], ["Ba", "6c", 0.4595, 0.5405, 0.5648], ["Pt", "6c", 0.1895, 0.8105, 0.8141]], "relaxed_in": "r²SCAN", "before_relaxation": {"source": "a calculated one from the Open Quantum Materials Database", "space_group": "P6_3mc", "cell": {"a": 11.267, "c": 7.343}, "sites": [["Ba", "2b", "1/3", "2/3", 0], ["Ba", "6c", 0.1251, 0.8749, 0.2189], ["Ba", "6c", 0.4589, 0.5411, 0.5477], ["Pt", "6c", 0.1885, 0.8115, 0.8032]]}}, "notes_on_the_results": {"notes": ["Another structure of this formula, one built by analogy with a form of Sr₇Pt₃, in space group Pnma, lies 12 meV per atom below the crystal. That structure has a formation energy of −0.613 eV per atom and 40.2 Å³ per atom, and is listed with 40 atoms in its primitive cell. On its own mesh of k-points, that structure's gap is zero in r²SCAN.", "The magnetic order is undecided, since no order with opposed spins was tried. DFT often gives a metal weak moments that the real one lacks, so this one's may not be real."]}, "run_times": {"relaxation_and_ground_state": ["The learned potential PET-MAD, first guess at the structure, which DFT may not use (20 atoms): 13 s on 4 vCPUs (AMD EPYC).", "Our DFT code, r²SCAN single point, 2 runs (20 atoms): 23 s (80 k-points, light settings) and 60 s (12 k-points, spin-polarised) on 4 vCPUs.", "Our DFT code, r²SCAN single point, 2 runs (20 atoms, 80 k-points, spin-polarised, light settings): 26 to 45 s each on 16 vCPUs.", "Our DFT code, r²SCAN relaxation, 4 runs (20 atoms): from 13 s (175 k-points, 2 steps) to 3.1 min (80 k-points, spin-polarised, 5 steps) on 16 vCPUs, summing to 6.2 min.", "Our DFT code, r²SCAN single point with band energies (20 atoms, 175 k-points, bands at 47 k-points, spin-polarised): 4.4 min on 16 vCPUs (Intel Xeon).", "Our DFT code, r²SCAN single point with density of states (20 atoms, 36 k-points, 288-point k-mesh for the density of states, spin-polarised): 1.9 min on 16 vCPUs (Intel Xeon).", "Our DFT code, r²SCAN+SOC single point with density of states (20 atoms, 36 k-points, 288-point k-mesh for the density of states): 6.2 min on 16 vCPUs (Intel Xeon).", "Together these used 5.4 vCPU-hours."]}}